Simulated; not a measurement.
{"formula": "Ti2RuPdSb2", "space_group": "I-42d", "property": "dielectric response", "method": {"name": "r²SCAN perturbation theory, at 0 K", "program": "dft"}, "notes": ["In our tests on crystals that have gaps under 1.5 eV and no Pb or Bi, the electronic permittivity was up to 40% off.", "The indices and the reflectance, at normal incidence, hold well below the gap and above the vibrations, and the polarisability is by Clausius and Mossotti's relation. A single permittivity is a mean over directions, and the single index and the reflectance follow from the mean electronic permittivity. The principal indices are listed lowest first, and the birefringence is their spread.", "Tensors have x along a and y in the plane of a and b, and a Born tensor is that of the atom at its site's listed position, with a row for each direction of the field.", "The listed frequencies are harmonic, at Γ and transverse, with each degenerate set given once. Stability away from Γ wasn't calculated.", "The static permittivity is for a cell that keeps its shape, so it leaves out any part from a piezoelectric strain.", "The values leave out spin–orbit coupling."], "caution": "Some of these results are doubtful; see the notes after them.", "values": {"static_permittivity": 29.1, "electronic_permittivity": 19.2, "ionic_permittivity": 9.85, "refractive_index": 4.38, "principal_refractive_indices": [4.378, 4.378, 4.393], "birefringence": 0.015, "reflectance_below_the_gap": 0.395, "electronic_polarisability_Å3_per_formula_unit": 23.7, "static_permittivity_tensor": [[28.5, 0, 0], [0, 28.5, 0], [0, 0, 30.1]], "electronic_permittivity_tensor": [[19.2, 0, 0], [0, 19.2, 0], [0, 0, 19.3]], "born_charges_e": [{"site": "Ti", "mean": 3.3, "tensor": [[3.18, 0, 0], [0, 3.38, 0.56], [0, 0.68, 3.34]]}, {"site": "Ru", "mean": -6.99, "tensor": [[-7.0, 0.07, 0], [-0.07, -7.0, 0], [0, 0, -6.96]]}, {"site": "Pd", "mean": -3.51, "tensor": [[-3.47, 0.05, 0], [-0.05, -3.47, 0], [0, 0, -3.61]]}, {"site": "Sb", "mean": 1.95, "tensor": [[2.01, 0, 0], [0, 1.9, 0.01], [0, 0.22, 1.95]]}], "infrared_active_frequencies_cm-1": [102, 102, 124, 168, 178, 190, 197, 203, 211, 223, 224, 241, 243, 243], "permittivity_that_each_adds": [0.03, 0.36, 0.01, 0.03, 0.25, 0.0, 1.08, 0.05, 1.28, 0.87, 2.92, 1.11, 0.03, 1.83], "other_optical_frequencies_cm-1": [107, 128, 136, 141, 174, 212, 244, 252, 263, 263], "highest_polar_longitudinal_frequency_cm-1": 281}, "structure": {"cell": {"a": 6.149, "c": 12.252}, "sites": [["Ti", "8d", 0.239, 0.25, 0.125], ["Ru", "4a", 0, 0, 0], ["Pd", "4b", 0, 0, 0.5], ["Sb", "8d", 0.7522, 0.25, 0.125]], "relaxed_in": "r²SCAN", "starting_structure": "a calculated one from the Open Quantum Materials Database"}, "ground_state": {"method": "r²SCAN", "program": "dft", "energy_above_hull_meV_per_atom": 0, "magnetic_order": "none"}, "notes_on_the_results": {"notes": ["The k-mesh may be coarse for the vibrations. It wasn't refined further, since a small error in their forces would change the static permittivity by under 4%.", "The least direct gap is only 0.93 eV in r²SCAN, whose gaps are usually too narrow, so the electronic permittivity and the figures that grow with it may be too large. In our tests r²SCAN's ε∞ was 7% above measurement in GaAs, but 29% in Cu₂O, whose band edge has d states.", "Of the 9.85 that the ions add to the mean permittivity, 2.92 comes from the vibration at 224 cm⁻¹ (kinetic energy 50% Ti and 38% Ru), 1.83 from that at 243 cm⁻¹ (63% Ti, 23% Ru and 12% Sb) and 1.28 from that at 211 cm⁻¹ (60% Ti, 20% Sb and 10% Pd). The lowest vibration that adds 0.1 or more is at 102 cm⁻¹ (55% Sb, 21% Ru and 20% Pd), and adds 0.36. The polar vibrations' mean frequency, weighted by what each adds and taken over inverse squares, is 207 cm⁻¹.", "The lowest optical vibration's kinetic energy is 56% Sb, 26% Pd and 14% Ru, and the highest one's 79% Ti and 21% Sb.", "The remaining notes are on the crystal's structure and ground state.", "Without spin–orbit coupling, a narrow gap in r²SCAN of a compound of Sb, Te, Hg or Tl can be too wide as well as too narrow."], "on_the_method": {"known_error": "In our tests against measurements, in r²SCAN, electronic permittivities over 5, in transition metals' compounds, were typically 16% too high (12 crystals), and static ones from 20 to 40 were 16% off (20, mostly measured at room temperature)."}}, "run_times": {"this_property": ["r²SCAN DFPT Γ-point phonons, permittivity and Born charges with their ground state (12 atoms, 5×5×5 k-mesh, further k-points of its own for the field's response): 79 s on 16 vCPUs (Intel Xeon)."]}}